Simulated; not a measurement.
{"formula": "Sc2ZrInB", "space_group": "P4/mmm", "property": "relaxed structure and formation energy", "method": {"name": "r²SCAN", "program": "dft", "known_error": "On alloys and other crystals with few anions or none in our tests, it missed measured formation enthalpies by 0.05 eV per atom and volumes by 1.5% on average. Its competing phases and elements may have used any of our builds. Put on one zero, their energies agreed within 0.13 meV per atom in nine of ten, but about one magnetic run in fifty ended in another state."}, "notes": ["A learned potential took the relaxation's first steps, and DFT finished it. No distortion of lower symmetry was looked for, except any that an order of spins or orbitals brings, so the crystal may be unstable against one.", "The hull is built from a list of measured and predicted phases of these elements, in the same method. Most of those were relaxed by a learned potential and then loosely by DFT, which in a few left the potential's cell as it was.", "In our tests the cohesive energies of 22 transition metals missed by 0.4 eV per atom on average, and a compound carries its elements' errors in proportion.", "The states at the Fermi level are averaged over about 0.1 eV.", "Our list of phases has no other structure of this formula, so none was compared."], "values": {"formation_energy_eV_per_atom": -0.531, "energy_above_hull_meV_per_atom": 75, "cohesive_energy_eV_per_atom": 5.0, "band_gap_eV": 0.0, "states_at_fermi_level_per_eV_per_atom": 0.24, "unenhanced_sommerfeld_coefficient_mJ_per_K2_per_mol_of_atoms": 0.57, "density_g_per_cm3": 5.04, "volume_Å3_per_atom": 20.23, "magnetic_order": "none", "dimensions_of_bonding": 3, "is_polar": false, "nearest_neighbours_Å": {"Sc–B": 2.32, "Zr–B": 2.35, "Zr–In": 3.28}, "neighbours": {"Sc": "2 B at 2.32 Å (180° apart), 4 Sc at 3.28 Å, 4 Zr at 3.30 Å and 4 In at 3.30 Å", "Zr": "2 B at 2.35 Å (180° apart), 4 In at 3.28 Å and 8 Sc at 3.30 Å", "In": "4 Zr at 3.28 Å and 8 Sc at 3.30 Å [cuboctahedron]", "B": "4 Sc at 2.32 Å and 2 Zr at 2.35 Å [BSc₄Zr₂ octahedron]"}, "lowest_mixture_of_other_formulas": [{"formula": "Sc2In", "space_group": "P6_3/mmc", "share_of_atoms": 0.584, "formation_energy_eV_per_atom": -0.477, "structure_is_from": "the Materials Project"}, {"formula": "ZrB2", "space_group": "P6/mmm", "share_of_atoms": 0.3, "formation_energy_eV_per_atom": -1.063, "structure_is_from": "the Materials Project"}, {"formula": "ScZr8", "space_group": "P6/mmm", "share_of_atoms": 0.095, "formation_energy_eV_per_atom": -0.02, "structure_is_by_analogy": true}, {"formula": "Zr3In", "space_group": "Pm-3m", "share_of_atoms": 0.021, "formation_energy_eV_per_atom": -0.298, "structure_is_from": "the Materials Project"}], "energy_above_that_mixture_meV_per_atom": 75}, "structure": {"cell": {"a": 4.641, "c": 4.695}, "sites": [["Sc", "2e", 0, 0.5, 0.5], ["Zr", "1a", 0, 0, 0], ["In", "1c", 0.5, 0.5, 0], ["B", "1b", 0, 0, 0.5]], "relaxed_in": "r²SCAN", "before_relaxation": {"source": "a calculated one from the Alexandria database", "space_group": "P4/mmm", "cell": {"a": 4.651, "c": 4.705}, "sites": [["Sc", "2e", 0, 0.5, 0.5], ["Zr", "1a", 0, 0, 0], ["In", "1c", 0.5, 0.5, 0], ["B", "1b", 0, 0, 0.5]]}}, "notes_on_the_results": {"notes": ["The formation energy is relative to hcp Sc (ferromagnetic in r²SCAN, unlike the real metal; the moments lower that metal by about 40 meV per Sc atom), ω-Zr (lower in r²SCAN than its usual form), tetragonal In and α-rhombohedral B.", "No lower state came from starting with parallel spins.", "It has no gap, as the valence and conduction bands overlap, by at least 0.28 eV."]}, "run_times": {"relaxation_and_ground_state": ["The learned potential PET-MAD, first guess at the structure, which DFT may not use (5 atoms): 10 s on 4 vCPUs (Intel Xeon).", "r²SCAN single point, 5 runs (5 atoms): from 5 s (320 k-points, light settings) to 10 s (320 k-points, spin-polarised, light settings) on 4 vCPUs (AMD EPYC), summing to 41 s.", "r²SCAN relaxation (5 atoms, 360 k-points, 3 steps): 11 s on 4 vCPUs (AMD EPYC).", "r²SCAN single point with band energies, 3 runs (5 atoms, 432 k-points): from 7 s (bands at 27 k-points) to 12 s (bands at 209 k-points) on 4 vCPUs (AMD EPYC), summing to 26 s.", "r²SCAN single point with band energies (5 atoms, 432 k-points, bands at 639 k-points): 8 s on 16 vCPUs (AMD EPYC).", "Together these used 8.0 vCPU-minutes."]}}